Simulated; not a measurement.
{"formula": "LiBa4Ga5Se12", "space_group": "P-42_1c", "property": "the gap in a hybrid whose exact exchange follows the crystal's screening at every distance", "method": {"name": "a range-separated dielectric-dependent hybrid, starting from the crystal as relaxed in r²SCAN+rVV10", "program": "dft", "run_in": "DD-RSH-CAM with spin–orbit coupling", "in_general": "DD-RSH-CAM (Chen et al., 2018, Phys. Rev. Materials 2, 073803) has full exact exchange at short range, and at long range a share 1/ε∞, by r²SCAN. Elements beyond Ni bring spin–orbit coupling, except beside some lanthanides. Zero-point motion is omitted. On 37 semiconductors without O or Cu, at measured cells, its mean error was 0.16 eV, and plain HSE06's 0.22. Many oxides' gaps are 0.5 to 1 eV too wide. The DFT code gives the permittivity, the screening and the levels. Our own scripts fit the range, and find the band edges, taking levels between the k-mesh's points from a like hybrid of shorter range."}, "structure": {"cell": {"a": 13.612, "c": 6.525}, "sites": [["Li", "2a", 0, 0, 0], ["Ba", "8e", 0.0209, 0.3062, 0.0498], ["Ga", "2b", 0, 0, 0.5], ["Ga", "8e", 0.1431, 0.7557, 0.5527], ["Se", "8e", 0.0136, 0.6418, 0.5485], ["Se", "8e", 0.095, 0.9032, 0.7355], ["Se", "8e", 0.197, 0.7938, 0.2099]], "relaxed_in": "r²SCAN+rVV10", "starting_structure": "a measured one from the Crystallography Open Database"}, "values": {"band_gap_by_DD-RSH-CAM_in_eV": 3.39, "excess_of_the_least_direct_gap_over_the_band_gap_by_DD-RSH-CAM_in_eV": 0, "electronic_permittivity_by_r²SCAN": 5.72, "inverse_range_of_the_screening_in_Å⁻¹": 1.2}, "notes_on_the_results": {"notes": ["The DFT code calculated the crystal as relaxed in r²SCAN+rVV10, with no atom moved, and made its orbitals self-consistent in the dielectric-dependent hybrid DD-RSH-CAM. Here its share of exact exchange falls from 100% at short range to 17.5% at long range, and the rest is PBE's. The share is half way down when two electrons are 0.40 Å apart.", "The share at long range is the inverse of the electronic permittivity, which by perturbation theory in r²SCAN is 5.72, the mean of the principal values 5.68, 5.68 and 5.81.", "The inverse range, μ = 1.20 Å⁻¹, is fitted to the screening, as calculated at 2762 wavevectors in the random-phase approximation on r²SCAN's bands.", "Band gap in DD-RSH-CAM, with spin–orbit coupling: 3.39 eV, direct, at Γ. Without the coupling the band gap is 3.52 eV."]}, "run_times": {"this_calculation": ["r²SCAN DFPT permittivity and Born charges with their ground state (44 atoms, 12 k-points, further k-points of its own for the field's response): 1.8 min on 16 vCPUs (AMD EPYC).", "RPA@r²SCAN dielectric matrix at one q-point with its ground state (44 atoms, 2 k-points, 5,043 empty bands, 100 eV screening cutoff): 17 min on 16 vCPUs (AMD EPYC).", "DD-RSH-CAM single point (44 atoms, 4 k-points): 3.2 min on 32 vCPUs (AMD EPYC).", "DD-RSH-CAM's screened stand-in single point with band energies (44 atoms, 4 k-points, bands at 6 k-points): 8.0 min on 32 vCPUs (AMD EPYC).", "r²SCAN+SOC single point with band energies (44 atoms, 6 k-points, with a search for the band edges over many further k-points): 1.8 min on 16 vCPUs (AMD EPYC).", "DD-RSH-CAM+SOC single point (44 atoms, 4 k-points): 1.7 h on 32 vCPUs (AMD EPYC).", "Together these used 67 vCPU-hours."]}}